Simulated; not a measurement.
{"formula": "V2WRu3", "space_group": "P4/mmm", "property": "magnetic ground state among collinear orders", "method": {"name": "r²SCAN", "program": "dft", "known_error": "On metals of V to Ni other than oxides and halides in our tests, it told rightly whether a magnet has a net moment or is an antiferromagnet in 82 of 96, made strong magnets' net moments 14% too large on average, and gave moments to 13 of 22 that have no magnetic order. Its competing phases and elements may have used any of our builds. Put on one zero, their energies agreed within 0.13 meV per atom in nine of ten, but about one magnetic run in fifty ended in another state."}, "notes": ["The moments are spins alone, and a site's is that within a sphere whose radius is about 0.4 of its atom's shortest bond.", "The values with spin–orbit coupling rest on a further run, with no atom moved and the spins started along c. All the others leave it out.", "Plain r²SCAN's moments in the antiferromagnetic metals that we tested were about right where the measured ones are large, but 1 to 2 μB too high where those are about 2 μB or less. Plain r²SCAN also gives moments, small or large, to many metals that have no magnetic order."], "caution": "Some of these results are doubtful; see the notes after them.", "values": {"magnetic_order": "antiferromagnetic", "kind_of_order_is_decided_in_this_method": false, "net_moment_μB_per_formula_unit": 0.0, "site_moments_μB": {"V": [0.34, -0.34]}, "with_spin_orbit": {"sizes_of_spin_moments_μB": {"V": 0.24}}, "without_it_on_the_same_k_points": {"sizes_of_spin_moments_μB": {"V": 0.28}}, "list_of_orders": [{"order": "the ground state's order (spins opposed in all of the V–V pairs at 3.16 Å and all at 6.74 Å)", "energy_meV_per_magnetic_atom": -0.8}, {"order": "spins opposed in all of the V–V pairs at 3.16 Å and none at 6.74 Å", "energy_meV_per_magnetic_atom": -0.2}, {"order": "parallel spins", "energy_meV_per_magnetic_atom": 0}, {"order": "spins opposed in none of the V–V pairs at 3.16 Å and all at 6.74 Å", "energy_meV_per_magnetic_atom": 0.6}]}, "structure": {"cell": {"a": 2.891, "c": 9.925}, "sites": [["V", "2g", 0, 0, 0.3407], ["W", "1a", 0, 0, 0], ["Ru", "1d", 0.5, 0.5, 0.5], ["Ru", "2h", 0.5, 0.5, 0.1935]], "relaxed_in": "r²SCAN", "starting_structure": "a calculated one from the Alexandria database"}, "ground_state": {"method": "r²SCAN", "program": "dft", "energy_above_hull_meV_per_atom": 83}, "notes_on_the_results": {"notes": ["By their coarse meshes of k-points, the list's energies can be several meV off.", "The magnetic order is undecided, since the lowest states are too close to rank with confidence. One of them has a net moment of 0.6 μB per formula unit, and the values are for another. Spins are parallel out to 2.89 Å, and opposed in all of the V–V pairs at 3.16 Å and in none at 4.09 Å. The spins form alternating (001) layers, 3.2 to 6.8 Å apart. DFT often gives a metal weak moments that the real one lacks, so this one's may not be real.", "This is the lowest state found from 13 collinear starts. The list's distances and energies, per V, are from rougher runs with fewer k-points, on the structure relaxed from parallel spins. With the two compared states relaxed and with the full k-points, this state lies 1.8 meV per V below parallel spins. The list leaves out the state without moments, which lies at +2.5."]}}